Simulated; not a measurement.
{"formula": "MnPt3", "space_group": "Pm-3m", "property": "core-level shift in X-ray photoemission", "of": {"line": "Mn 2p", "reference": "ferromagnetic MnP, in space group 62"}, "method": {"name": "r²SCAN without spin–orbit coupling, with a core electron lifted to the Fermi level on one atom in a supercell of 32 atoms, and the valence electrons relaxed (ΔSCF). Our own script subtracts the reference crystal's result", "program": "VASP 6.6.1", "known_error": "Our only tests on magnets were ten lines of Fe, Co, Ni, NiO, Co₃Sn₂S₂, CuBi₂O₄ and VN (to which r²SCAN gives moments), of which divalent Cu's lay 1.5 eV below the measured one, and the others from 0.7 below to 0.4 above, while in ionic oxides without moments most lines were about 1 eV too high."}, "notes": ["A positive shift is a higher binding energy than the reference's. The initial-state part is from the level's depth in the ground state, and the screening part is positive where the hole is screened less well than in the reference. Satellites, vibrations and surfaces are left out.", "The level's depth is from the crystal's own cell, and the screening part from two runs of the supercell with the same settings, with the hole and without. There the hole's atom is a species of its own, and the others may have softer PAW files.", "The reference was calculated at its measured structure.", "The remaining notes are on the crystal's structure and ground state.", "r²SCAN can give a metal moments that are too large, or that the real one lacks, and can choose the wrong order."], "caution": "Some of these results are doubtful; see the notes after them.", "structure": {"cell": {"a": 3.909}, "sites": [["Mn", "1a", 0, 0, 0], ["Pt", "3c", 0, 0.5, 0.5]], "relaxed_in": "r²SCAN", "starting_structure": "a measured one from the Crystallography Open Database"}, "values": {"binding_energy_shift_eV": null, "counted_from": "the Fermi level", "reference_counted_from": "the Fermi level"}, "ground_state": {"method": "r²SCAN", "program": "our DFT code", "energy_above_hull_meV_per_atom": 0, "magnetic_order": "ferromagnetic"}, "notes_on_the_results": {"notes": ["Without any hole, VASP's electrons ended with other moments or a much narrower gap, and so not in the crystal's own state. These numbers are that other state's, and aren't counted as this crystal's values.", "These are the figures that aren't counted. Mn: 637.49 eV, which is 1.21 lower than in ferromagnetic MnP: −0.82 from the level's depth in the ground state, and −0.39 from the screening of the hole.", "The spins were started in the crystal's ferromagnetic order. The calculated moment on Mn, if it is real, would split the line into a multiplet. That is left out, since the level is averaged over both spins, so a spectrum's tallest peak may lie elsewhere.", "In the reference, the hole changes its atom's moment from 1.9 to 0.3 μB, which is part of the screening there.", "The remaining notes are on the crystal's structure and ground state.", "Learned potentials relaxed some other structures of this formula and put them higher, and DFT didn't calculate them, so one may still be lower."]}, "run_times": {"this_property": ["VASP, r²SCAN ground state with its core levels, 2 runs (spin-polarised): 97 s (4 atoms, 3,456 k-points) and 4.5 min (8 atoms, 896 k-points) on 16 vCPUs.", "VASP, r²SCAN ΔSCF core-level binding energy from a ground state and a core-hole run, 2 runs (32 atoms, spin-polarised): 7.2 min (54 k-points) and 39 min (4×4×4 k-mesh) on 16 vCPUs.", "Together these used 14 vCPU-hours.", "Its runs, timed or not, include those on its reference."]}}